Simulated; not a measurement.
{"material": "amorphous SiO₂/largely crystalline HfO₂ with an oxide layer of 75% Sm and 25% Ga", "family": "dipole layers between amorphous silica and largely crystalline hafnia", "design": {"dopant": "Sm", "codopant": "Ga", "share": 25}, "added_cations_1e14_per_cm2": {"Ga": 1.81, "Sm": 5.44}, "method": "Learned potentials made this structure. NEP89 quenched the two films, and PET-MAD relaxed them, and then, with every mass set to 25 u, melted the middle of the stack at 5000 K, held it at 3200 K for 4.5 ps, cooled it to 1400 K in 9 ps and then to 100 K, and relaxed it. r²SCAN in our DFT code at 500 eV (PAW, Γ point, dipole correction) then relaxed it for up to 12 steps, towards 0.12 eV/Å. Atoms tagged 0 stayed where the potentials put them, and those tagged 2 moved as one body. The undoped stacks' and crystalline oxides' values were calculated beforehand in our DFT code, with the same PAW files. A threshold shift is the vacuum step of a blank, which is the same stack with a layer of HfO₂, less this stack's. The learned potential is poor for open 4f shells, so it melted Y in place of Sm, and only the DFT relaxation tells the two apart. There Sm is trivalent, with its 4f electrons held in the core, so their levels are left out of the gap.", "check_against_measurements": "This method missed its check: for six elements, differences between mean shifts were 0.32 V off, where 0.25 was allowed and predicting no change gives 0.44. That supports a large change's direction, and not its size. The other quantities are unchecked. No measured shift was compared for Ga. No measured shift was compared for Sm.", "limits": "There is no silicon channel, gate metal or fixed charge, and the layer was put at the interface by hand. The potentials have no explicit long-range electrostatics. PET-MAD's energies favour large dipoles more than r²SCAN's do, so it probably exaggerates differences between layers. The slab's free faces can set its gap. The melt's height is fixed by an assumed volume for each oxide, which the added thickness mostly repeats.", "note": "This is one small glass. Its step scatters from glass to glass by 0.6 to 1.2 V, depending on the layer, so only the mean of many is a prediction. A state's shares are as our DFT code divides it among the atoms, and another division would give other shares.", "caution": "Some of these results are doubtful; see the notes after them.", "zero_of_the_shifts": "The blank only adds HfO₂ to HfO₂, which should shift nothing, yet its vacuum step lies 0.26 ± 0.05 V from that of the stack with no layer, for an unknown cause. So the zero of these shifts is unsure by about that much, and those from the blank were mostly more negative than the measured ones.", "threshold_shift_of_all_cells_V": {"mean": -0.354, "standard_error": 0.072, "cells": 126, "mean_from_the_stack_with_no_layer": -0.102}, "r2SCAN": {"vacuum_step_hafnia_less_silica_eV": -2.15, "slab_gap_eV": 3.865, "highest_filled_state_shares": {"O": 0.96, "Si": 0.03, "Hf": 0.01, "Sm": 0.0, "Ga": 0.0}, "lowest_empty_state_shares": {"O": 0.39, "Si": 0.0, "Hf": 0.6, "Sm": 0.0, "Ga": 0.0}, "threshold_shift_V": 0.781, "largest_force_left_eV_per_angstrom": 0.388, "dopants": {"Ga": {"effective_coordination_number": 4.13, "oxygen_bond_angstrom": 1.87, "share_of_its_oxygens_on_Si": 0.56, "share_of_its_oxygens_on_Hf": 0.44}, "Sm": {"effective_coordination_number": 5.01, "oxygen_bond_angstrom": 2.311, "share_of_its_oxygens_on_Si": 0.52, "share_of_its_oxygens_on_Hf": 0.56}}, "Si_O_Si_bridges": 38, "oxygens_on_one_Si": 20, "O_O_bonds": 0}, "structure_from_the_learned_potentials": {"cell_angstrom": [10.5, 10.5, 29.0], "elements": "O O Si O O O O Si Si O O Si O O O Si O O Si Si Si O O Si O O O Si O O Si Si O O O O O Si Si O O O Si Si O O Si O O Si O O O O O O O O O Si O Si Si O O O O Si Si O O Si Hf O O O Hf Hf O O O Hf O Hf O Hf Hf O O Hf Hf O O O O Hf O O O O Hf Hf O Hf Hf O O O O O O O O O Hf Hf Hf Hf O O O O O Hf O O Hf O O O O Hf O O O Hf Hf O O O Hf O O O O Sm Sm O Sm Sm O O Sm Sm O O Ga O O O O Ga O O", "tags": "10001011101011000110110111110011001110110101000100010101111001010000100011221212111121222222212221121212211211221112122212211111111212221122122111111111111111111111", "positions_angstrom": [[3.174, 2.681, 13.473], [0.514, 7.755, 7.927], [7.578, 5.099, 5.966], [5.448, 2.96, 7.32], [0.676, 6.965, 14.314], [6.96, 9.418, 5.748], [1.499, 6.796, 11.799], [2.015, 3.837, 13.213], [2.589, 0.575, 9.364], [1.35, 4.02, 5.381], [9.176, 9.35, 15.284], [0.034, 3.964, 6.366], [1.25, 1.469, 9.569], [7.891, 9.677, 10.254], [3.249, 5.728, 5.612], [6.077, 6.374, 8.219], [7.47, 6.648, 5.392], [9.822, 6.1, 9.655], [10.127, 1.565, 9.867], [3.808, 7.034, 6.376], [7.673, 6.452, 14.146], [2.768, 5.109, 13.978], [5.039, 7.69, 5.547], [7.884, 9.587, 14.34], [1.911, 4.221, 11.625], [9.854, 0.636, 11.165], [5.796, 0.704, 10.747], [5.181, 4.961, 10.58], [6.71, 7.757, 7.652], [0.316, 5.029, 7.557], [6.51, 10.231, 9.598], [4.669, 9.991, 11.07], [4.504, 6.445, 7.75], [2.979, 3.756, 7.452], [6.218, 0.46, 18.456], [3.169, 0.05, 10.783], [0.863, 9.281, 16.57], [4.164, 3.02, 8.277], [2.11, 6.312, 14.884], [8.108, 10.287, 12.912], [4.05, 3.232, 5.129], [1.946, 5.898, 9.386], [5.555, 2.891, 5.713], [6.811, 1.919, 18.961], [9.461, 0.794, 8.56], [3.743, 1.508, 8.685], [9.966, 0.881, 7.03], [9.498, 3.031, 10.129], [0.534, 10.145, 6.718], [2.902, 4.169, 5.861], [2.411, 9.718, 8.457], [6.242, 5.976, 9.785], [6.595, 4.036, 5.201], [7.221, 8.09, 14.132], [0.008, 2.388, 6.753], [8.714, 6.121, 12.847], [9.755, 8.59, 11.866], [3.931, 5.802, 11.172], [3.262, 7.358, 15.12], [0.559, 6.25, 8.568], [9.084, 4.483, 5.8], [8.903, 9.885, 11.525], [1.488, 8.949, 7.371], [4.569, 3.866, 9.58], [8.576, 0.774, 6.22], [6.12, 1.372, 5.538], [6.996, 5.216, 7.501], [7.029, 0.372, 6.474], [2.291, 5.696, 10.967], [2.605, 8.134, 6.485], [6.599, 0.377, 8.099], [6.583, 7.89, 6.028], [9.748, 3.997, 19.621], [3.079, 9.159, 20.187], [6.554, 5.611, 23.863], [1.635, 0.363, 22.057], [1.868, 2.134, 18.519], [2.746, 9.11, 22.339], [6.861, 2.865, 17.667], [9.412, 3.861, 21.859], [5.591, 5.468, 19.427], [1.905, 5.626, 18.429], [6.77, 10.449, 15.172], [4.374, 3.956, 19.814], [4.111, 2.113, 23.828], [1.808, 9.135, 18.386], [0.159, 0.359, 23.444], [4.165, 0.364, 21.863], [9.36, 2.112, 23.819], [2.749, 2.112, 22.348], [7.996, 5.61, 22.335], [9.358, 5.615, 23.815], [6.555, 9.106, 23.864], [0.802, 3.854, 18.188], [1.302, 2.111, 23.871], [5.41, 0.357, 23.448], [4.162, 3.86, 21.864], [0.651, 7.285, 18.229], [8.571, 7.532, 18.103], [6.881, 3.858, 22.056], [4.551, 7.336, 19.612], [5.409, 7.358, 23.442], [5.598, 9.081, 19.998], [5.41, 3.859, 23.449], [7.997, 2.11, 22.341], [8.344, 5.639, 20.112], [3.128, 7.408, 18.224], [1.632, 3.861, 22.058], [3.106, 5.637, 20.191], [8.712, 10.347, 18.011], [9.409, 7.359, 21.852], [6.882, 0.359, 22.054], [0.444, 5.59, 19.97], [8.429, 6.164, 15.562], [7.109, 1.899, 15.824], [0.157, 3.86, 23.447], [7.151, 9.074, 18.604], [2.746, 5.612, 22.342], [1.301, 5.613, 23.865], [9.413, 0.364, 21.856], [8.99, 4.39, 17.799], [4.16, 7.358, 21.858], [6.554, 2.107, 23.868], [4.409, 0.281, 19.782], [5.552, 2.261, 19.931], [8.136, 1.978, 19.938], [9.753, 0.354, 19.734], [3.05, 2.081, 20.214], [0.643, 3.563, 13.969], [3.614, 10.324, 15.098], [0.23, 2.181, 19.96], [0.157, 7.36, 23.439], [8.308, 9.078, 20.248], [1.628, 7.361, 22.047], [4.112, 9.108, 23.814], [7.996, 9.109, 22.334], [3.303, 1.658, 15.236], [0.362, 9.126, 19.891], [6.88, 7.36, 22.046], [1.303, 9.107, 23.864], [9.75, 7.313, 19.778], [9.361, 9.111, 23.809], [4.11, 5.613, 23.819], [3.195, 0.348, 18.203], [7.372, 3.15, 14.441], [10.442, 3.583, 16.019], [4.774, 8.683, 14.466], [1.438, 5.659, 16.281], [10.127, 7.469, 16.254], [7.285, 5.686, 17.922], [0.647, 0.522, 18.233], [9.233, 1.694, 16.057], [8.541, 4.841, 10.72], [5.483, 3.887, 13.715], [3.277, 3.897, 18.204], [4.745, 9.268, 12.475], [10.422, 7.123, 12.607], [6.194, 5.823, 14.163], [5.298, 9.109, 9.783], [6.194, 4.291, 11.638], [5.945, 7.586, 17.987], [9.993, 0.081, 16.581], [1.765, 2.192, 16.401], [5.085, 2.441, 15.52]]}, "structure_after_r2SCAN": {"cell_angstrom": [10.5, 10.5, 29.0], "elements": "O O Si O O O O Si Si O O Si O O O Si O O Si Si Si O O Si O O O Si O O Si Si O O O O O Si Si O O O Si Si O O Si O O Si O O O O O O O O O Si O Si Si O O O O Si Si O O Si Hf O O O Hf Hf O O O Hf O Hf O Hf Hf O O Hf Hf O O O O Hf O O O O Hf Hf O Hf Hf O O O O O O O O O Hf Hf Hf Hf O O O O O Hf O O Hf O O O O Hf O O O Hf Hf O O O Hf O O O O Sm Sm O Sm Sm O O Sm Sm O O Ga O O O O Ga O O", "tags": "10001011101011000110110111110011001110110101000100010101111001010000100011221212111121222222212221121212211211221112122212211111111212221122122111111111111111111111", "positions_angstrom": [[2.845, 2.694, 13.495], [0.514, 7.755, 7.927], [7.578, 5.099, 5.966], [5.448, 2.96, 7.32], [0.731, 7.249, 13.994], [6.96, 9.418, 5.748], [1.547, 6.881, 11.61], [1.828, 3.896, 13.063], [2.607, 0.564, 9.367], [1.35, 4.02, 5.381], [9.397, 10.1, 14.919], [0.034, 3.964, 6.366], [1.277, 1.47, 9.548], [7.908, 9.692, 10.162], [3.249, 5.728, 5.612], [6.077, 6.374, 8.219], [7.47, 6.648, 5.392], [9.888, 6.148, 9.722], [10.166, 1.607, 9.807], [3.808, 7.034, 6.376], [7.801, 6.718, 14.025], [2.622, 5.163, 13.846], [5.039, 7.69, 5.547], [7.97, 10.003, 14.198], [1.94, 4.252, 11.463], [9.836, 0.761, 11.135], [5.809, 0.734, 10.699], [5.175, 4.991, 10.553], [6.71, 7.757, 7.652], [0.316, 5.029, 7.557], [6.497, 10.231, 9.575], [4.7, 10.028, 11.077], [4.504, 6.445, 7.75], [2.979, 3.756, 7.452], [6.299, 1.141, 18.063], [3.187, 0.051, 10.792], [0.99, 9.984, 16.247], [4.164, 3.02, 8.277], [2.092, 6.527, 14.603], [7.939, 10.523, 12.699], [4.05, 3.232, 5.129], [2.008, 5.912, 9.265], [5.555, 2.891, 5.713], [6.807, 2.592, 18.665], [9.461, 0.794, 8.56], [3.743, 1.508, 8.685], [9.966, 0.881, 7.03], [9.569, 3.085, 9.992], [0.534, 10.145, 6.718], [2.902, 4.169, 5.861], [2.411, 9.718, 8.457], [6.25, 5.99, 9.78], [6.595, 4.036, 5.201], [7.632, 8.385, 14.239], [0.008, 2.388, 6.753], [8.699, 6.321, 12.685], [9.713, 8.788, 11.908], [3.945, 5.848, 11.155], [3.39, 7.378, 14.836], [0.559, 6.25, 8.568], [9.084, 4.483, 5.8], [8.855, 10.026, 11.435], [1.488, 8.949, 7.371], [4.573, 3.884, 9.571], [8.576, 0.774, 6.22], [6.12, 1.372, 5.538], [6.996, 5.216, 7.501], [7.029, 0.372, 6.474], [2.321, 5.727, 10.842], [2.605, 8.134, 6.485], [6.599, 0.377, 8.099], [6.583, 7.89, 6.028], [9.781, 4.614, 19.388], [3.081, 9.874, 19.804], [6.564, 6.247, 23.518], [1.645, 0.999, 21.712], [1.819, 2.778, 18.212], [2.756, 9.746, 21.994], [6.726, 3.569, 17.387], [9.422, 4.497, 21.513], [5.567, 6.117, 19.079], [1.887, 6.238, 18.118], [6.861, 10.761, 15.121], [4.368, 4.583, 19.462], [4.122, 2.749, 23.482], [1.792, 9.705, 18.102], [0.17, 0.996, 23.099], [4.175, 1.0, 21.518], [9.371, 2.749, 23.473], [2.759, 2.749, 22.003], [8.006, 6.246, 21.99], [9.369, 6.252, 23.469], [6.566, 9.742, 23.518], [0.794, 4.494, 17.943], [1.313, 2.747, 23.526], [5.421, 0.993, 23.103], [4.173, 4.496, 21.519], [0.648, 7.929, 17.87], [8.541, 8.12, 17.712], [6.892, 4.494, 21.711], [4.581, 7.966, 19.231], [5.419, 7.994, 23.096], [5.599, 9.732, 19.564], [5.42, 4.495, 23.104], [8.008, 2.746, 21.996], [8.343, 6.282, 19.81], [3.133, 8.015, 17.899], [1.642, 4.497, 21.713], [3.112, 6.246, 19.857], [8.811, 10.881, 17.687], [9.42, 7.996, 21.507], [6.892, 0.995, 21.709], [0.448, 6.272, 19.659], [8.657, 6.275, 15.347], [6.982, 2.314, 15.682], [0.167, 4.497, 23.102], [7.168, 9.696, 18.175], [2.756, 6.248, 21.996], [1.312, 6.249, 23.52], [9.424, 1.0, 21.511], [8.916, 4.816, 17.638], [4.17, 7.994, 21.512], [6.565, 2.743, 23.522], [4.419, 0.948, 19.395], [5.558, 2.874, 19.657], [8.138, 2.596, 19.612], [9.757, 0.934, 19.429], [3.061, 2.707, 19.873], [0.32, 3.904, 13.56], [3.676, 10.444, 15.085], [0.222, 2.783, 19.672], [0.167, 7.996, 23.094], [8.269, 9.689, 19.883], [1.639, 7.997, 21.702], [4.122, 9.745, 23.468], [8.006, 9.746, 21.988], [3.204, 1.744, 15.293], [0.352, 9.688, 19.619], [6.89, 7.996, 21.701], [1.314, 9.744, 23.518], [9.703, 7.93, 19.419], [9.371, 9.747, 23.464], [4.121, 6.249, 23.474], [3.296, 1.097, 17.734], [7.198, 3.618, 14.356], [10.205, 4.228, 15.712], [4.971, 8.806, 14.56], [1.392, 6.128, 16.049], [10.171, 8.117, 15.83], [7.245, 6.188, 17.487], [0.728, 1.068, 18.054], [9.093, 2.26, 15.884], [8.519, 4.808, 10.758], [5.183, 4.373, 13.729], [3.274, 4.513, 17.854], [4.876, 9.344, 12.486], [10.433, 7.245, 12.284], [6.248, 6.299, 14.178], [5.299, 9.11, 9.795], [6.134, 4.365, 11.674], [5.889, 8.254, 17.519], [10.102, 0.769, 16.28], [1.556, 2.632, 16.142], [4.949, 2.666, 15.376]]}, "notes_on_the_results": {"known_limit": "Where our DFT code holds a lanthanide's 4f shell in the core, it uses pslibrary's PAW files with an added f projector. That projector was set by agreement with VASP, so a repeat in VASP isn't wholly independent. "}, "run_times": ["melt and quench of 2 cells with the learned potential PET-MAD, 64 runs (164 atoms): 3,313 to 5,301 s each on 4 vCPUs (AMD EPYC, Intel Xeon).", "r²SCAN relaxation in our DFT code, 128 runs (164 atoms): 157 to 1,051 s each on 16 vCPUs (AMD EPYC, Intel Xeon).", "HSE06 single point in our DFT code, 4 runs (164 atoms): 526 to 1,251 s each on 16 vCPUs (AMD EPYC, Intel Xeon)."]}